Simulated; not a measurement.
{"formula": "SrLaAuS3", "space_group": "P2_1/m", "property": "Bader charges", "method": {"name": "r²SCAN+rVV10, with Bader's analysis of the density", "program": "our DFT code", "known_error": "In our tests on over 100 crystals, our DFT code's and VASP's mean charges of an element differed by 0.01 e in the median, and by about 0.3 e at most, in perchlorates, where our DFT code's match a calculation with all the electrons."}, "notes": ["Sites are numbered by element in the order of the structure's list, and are given only where an element's atoms differ by 0.05 e or more.", "A Bader charge is not an oxidation state: in a salt it's usually smaller, and in an alloy it also counts how the atoms share the space.", "Our own script averages the atoms' charges, and gives any maximum of the density on a bond between two like atoms of a non-metal or metalloid to those atoms.", "The values leave out spin–orbit coupling."], "caution": "The crystal's structure or ground state is in some doubt; see the notes after the results.", "structure": {"cell": {"a": 7.694, "b": 4.092, "c": 9.774, "beta": 103.49}, "sites": [["Sr", "2e", 0.278, 0.25, 0.3054], ["La", "2e", 0.7134, 0.25, 0.1519], ["Au", "2e", 0.1191, 0.25, 0.5868], ["S", "2e", 0.0182, 0.25, 0.814], ["S", "2e", 0.5584, 0.25, 0.8557], ["S", "2e", 0.702, 0.25, 0.4529]], "relaxed_in": "r²SCAN+rVV10", "starting_structure": "a calculated one from the Open Quantum Materials Database"}, "values": {"mean_charges_e": {"Sr": 1.54, "La": 1.89, "Au": -0.02, "S": -1.14}, "charges_of_unlike_sites_e": {"S1": -1.13, "S2": -1.35, "S3": -0.92}, "mean_basin_volumes_Å3": {"Sr": 18.8, "La": 20.7, "Au": 21.7, "S": 29.5}}, "ground_state": {"method": "r²SCAN+rVV10", "program": "our DFT code", "energy_above_hull_meV_per_atom": 120, "magnetic_order": "none"}, "notes_on_the_results": {"notes": ["The remaining notes are on the crystal's structure and ground state.", "The crystal's relaxation moved far from the starting structure.", "At its size, the gap in r²SCAN+rVV10 is typically 20 to 40% too narrow, by our tests, and can be under half the real one."]}, "run_times": {"this_property": ["Our DFT code, r²SCAN+rVV10 single point with Bader charges (12 atoms, 120 k-points): 17 s on 16 vCPUs (Intel Xeon)."]}}